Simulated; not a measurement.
{"series": "Exchange of X in CuX with H2O, in the gas", "what_changes": "the ligand X", "about": "These values are gathered from the members' own records, and the series may have further members that aren't given here. A pair of members is compared in the methods that have both. The methods disagree on it if two put it in opposite orders, each by more than any stated margin, and it's otherwise too close to tell if one is within that margin. Signs are counted likewise. A percentage is null where the mean size is within the margin. Agreement between methods doesn't show that they're right.", "quantities": [{"quantity": "the reaction's enthalpy at 298 K, in kJ/mol", "methods_and_checks": ["Single points, in Gaussian bases, on PBE0-D3(BJ) structures, with shared vibrational and spin–orbit terms. CCSD(T) is in a triple-zeta basis, with MP2's correction to quadruple zeta. A member may never have been made. The check that follows covers only the members that are marked as within it. On 30 measured exchange enthalpies (nearly all the mean, per ligand, of replacing all of a centre's halides, methyls or hydrides with HF or water), ωB97M-V is off by a mean of 5 kJ/mol (11%), and passes the marks that were set beforehand."], "members": [{"member": "CuCp (X = Cp)", "note": "CCSD(T) is unsure for Cu(OH), whose T1 diagnostic is 0.041.", "ωB97M-V": 71.9, "PBE0-D3(BJ)": 69.4, "r²SCAN-D4": 59.2, "ωB97M(2)": 81.0, "CCSD(T)": 90.7}, {"member": "Cu(acac) (X = acac, acetylacetonato)", "note": "CCSD(T) is unsure for Cu(OH), whose T1 diagnostic is 0.041.", "ωB97M-V": 111.6, "PBE0-D3(BJ)": 108.4, "r²SCAN-D4": 112.4, "ωB97M(2)": 122.2, "CCSD(T)": 130.8}, {"member": "Cu(hfac) (X = hfac, hexafluoroacetylacetonato)", "note": "CCSD(T) is unsure for Cu(OH), whose T1 diagnostic is 0.041.", "ωB97M-V": 132.4, "PBE0-D3(BJ)": 130.7, "r²SCAN-D4": 133.1, "ωB97M(2)": 139.1, "CCSD(T)": 150.4}, {"member": "Cu(Me-amd) (X = Me-amd, N,N'-dimethylacetamidinato)", "note": "CCSD(T) is unsure for Cu(OH), whose T1 diagnostic is 0.041.", "ωB97M-V": 39.4, "PBE0-D3(BJ)": 41.6, "r²SCAN-D4": 36.4, "ωB97M(2)": 46.1, "CCSD(T)": 60.2}, {"member": "Cu(iPr-amd) (X = iPr-amd, N,N'-diisopropylacetamidinato)", "note": "ωB97M-V's reaction energy is 25 kJ/mol below CCSD(T)'s 68 (both electronic), so the main value is unsure. CCSD(T) is unsure for Cu(OH), whose T1 diagnostic is 0.041.", "ωB97M-V": 45.3, "PBE0-D3(BJ)": 47.6, "r²SCAN-D4": 43.8, "ωB97M(2)": 54.6, "CCSD(T)": 70.6}, {"member": "Cu(dmap) (X = dmap, 1-dimethylamino-2-propoxo)", "note": "ωB97M-V's reaction energy is 28 kJ/mol below CCSD(T)'s 72 (both electronic), so the main value is unsure. CCSD(T) is unsure for Cu(OH), whose T1 diagnostic is 0.041.", "ωB97M-V": 46.2, "PBE0-D3(BJ)": 44.4, "r²SCAN-D4": 48.9, "ωB97M(2)": 59.5, "CCSD(T)": 74.3}], "agreement": {"margin": 4.0, "all methods": {"on_each_member's_sign": {"agree": 6, "disagree": 0}, "on_each_pair's_order": {"agree": 13, "disagree": 0, "too_close_to_tell": 2}}, "PBE0-D3(BJ) against ωB97M-V": {"on_each_member's_sign": {"agree": 6, "disagree": 0}, "on_each_pair's_order": {"agree": 13, "disagree": 0, "too_close_to_tell": 2}, "mean_difference": -0.783, "mean_absolute_difference_as_percent_of_the_mean_size": 3.1, "mean_absolute_difference_in_changes_between_members_as_percent_of_their_mean_size": 6.0}, "r²SCAN-D4 against ωB97M-V": {"on_each_member's_sign": {"agree": 6, "disagree": 0}, "on_each_pair's_order": {"agree": 14, "disagree": 0, "too_close_to_tell": 1}, "mean_difference": -2.17, "mean_absolute_difference_as_percent_of_the_mean_size": 4.8, "mean_absolute_difference_in_changes_between_members_as_percent_of_their_mean_size": 13.1}, "ωB97M(2) against ωB97M-V": {"on_each_member's_sign": {"agree": 6, "disagree": 0}, "on_each_pair's_order": {"agree": 14, "disagree": 0, "too_close_to_tell": 1}, "mean_difference": 9.28, "mean_absolute_difference_as_percent_of_the_mean_size": 12.5, "mean_absolute_difference_in_changes_between_members_as_percent_of_their_mean_size": 6.5}, "CCSD(T) against ωB97M-V": {"on_each_member's_sign": {"agree": 6, "disagree": 0}, "on_each_pair's_order": {"agree": 14, "disagree": 0, "too_close_to_tell": 1}, "mean_difference": 21.7, "mean_absolute_difference_as_percent_of_the_mean_size": 29.1, "mean_absolute_difference_in_changes_between_members_as_percent_of_their_mean_size": 10.4}}}, {"quantity": "the saddle point's enthalpy over the separate reactants at 298 K, in kJ/mol", "methods_and_checks": ["Single points, in Gaussian bases, on PBE0-D3(BJ) structures, with shared vibrational and spin–orbit terms. CCSD(T) is in a triple-zeta basis, with MP2's correction to quadruple zeta. A member may never have been made. The check that follows covers only the members that are marked as within it. A check on 9 measured activation energies (of β-hydride elimination from alkyls of B, Al and Ga, and of the decay of SiH4, Si2H6 and GeH4) missed its marks, as only 5 gave a saddle in PBE0. With ωB97M-V added for such saddles, 9 of the same cases give one, and ωB97M-V is off by a mean of 10 kJ/mol (6.3%), and most on Si2H6, whose saddle lies under its products. Its changes between like molecules are 83% off, and too few are clear for a verdict. Any complex of the two reactants isn't calculated here. Where a Lewis acid meets a base such as NH3 or H2O, the barrier from their complex can be higher by 100 kJ/mol or more."], "members": [{"member": "CuCp (X = Cp)", "note": "In enthalpy the saddle lies below the separate products, so parting those takes more than this barrier. CCSD(T) is unsure for Cu(OH), whose T1 diagnostic is 0.041.", "ωB97M-V": 14.4, "PBE0-D3(BJ)": -5.3, "r²SCAN-D4": -31.1, "ωB97M(2)": 10.3, "CCSD(T)": 12.5}, {"member": "Cu(dmap) (X = dmap, 1-dimethylamino-2-propoxo)", "note": "The saddle lies below the separate reactants, which first bind to each other. In enthalpy the saddle lies below the separate products, so parting those takes more than this barrier. ωB97M-V's reaction energy is 28 kJ/mol below CCSD(T)'s 72 (both electronic), so the main value is unsure. Its own record has more doubts.", "ωB97M-V": -71.0, "PBE0-D3(BJ)": -73.9, "r²SCAN-D4": -87.1, "ωB97M(2)": -78.9, "CCSD(T)": -79.0}], "agreement": {"margin": 4.0, "all methods": {"on_each_member's_sign": {"agree": 1, "disagree": 1}, "on_each_pair's_order": {"agree": 1, "disagree": 0}}, "PBE0-D3(BJ) against ωB97M-V": {"on_each_member's_sign": {"agree": 1, "disagree": 1}, "on_each_pair's_order": {"agree": 1, "disagree": 0}, "mean_difference": -11.3, "mean_absolute_difference_as_percent_of_the_mean_size": 26.5, "mean_absolute_difference_in_changes_between_members_as_percent_of_their_mean_size": 19.7}, "r²SCAN-D4 against ωB97M-V": {"on_each_member's_sign": {"agree": 1, "disagree": 1}, "on_each_pair's_order": {"agree": 1, "disagree": 0}, "mean_difference": -30.8, "mean_absolute_difference_as_percent_of_the_mean_size": 72.1, "mean_absolute_difference_in_changes_between_members_as_percent_of_their_mean_size": 34.4}, "ωB97M(2) against ωB97M-V": {"on_each_member's_sign": {"agree": 2, "disagree": 0}, "on_each_pair's_order": {"agree": 1, "disagree": 0}, "mean_difference": -6.0, "mean_absolute_difference_as_percent_of_the_mean_size": 14.1, "mean_absolute_difference_in_changes_between_members_as_percent_of_their_mean_size": 4.4}, "CCSD(T) against ωB97M-V": {"on_each_member's_sign": {"agree": 2, "disagree": 0}, "on_each_pair's_order": {"agree": 1, "disagree": 0}, "mean_difference": -4.95, "mean_absolute_difference_as_percent_of_the_mean_size": 11.6, "mean_absolute_difference_in_changes_between_members_as_percent_of_their_mean_size": 7.1}}}]}